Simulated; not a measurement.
{"formula": "Sr2NiZn", "space_group": "R3m", "property": "optical response and colour of a metal", "method": {"name": "r²SCAN+rVV10", "program": "dft", "known_error": "In our tests on 21 metals, its reflectance near 633 nm missed the measured one by 4 percentage points in the median, but by 19 to 28 in copper, TiN and AuAl₂, and in an earlier test by 38 in VN."}, "notes": ["The spectrum is that of independent particles, without local fields or spin–orbit coupling. The free electrons' damping isn't calculated, but taken as 0.1 eV. The transitions between bands are smeared by 0.1 eV, and their lifetimes, which would smooth peaks and dips, are left out.", "A reflectance is a flat surface's at normal incidence, and the colour is that of its mirror reflection in daylight. They and ε are means over polarisations. The film is free-standing and has that mean ε, and the sunlight is AM1.5G. The sphere is far smaller than the wavelength, and a value for a range is a mean over photon energy.", "Local fields would change ε most for light polarised perpendicular to its layers.", "The lowest plasmon is taken as the first energy at which ε₁ rises through zero with an ε₂ under 2, or under 5 if that zero is sharp. The strongest peak of energy loss can lie far higher."], "structure": {"cell": {"a": 4.238, "c": 23.704}, "sites": [["Sr", "3a", 0, 0, 0], ["Sr", "3a", 0, 0, 0.1721], ["Ni", "3a", 0, 0, 0.4191], ["Zn", "3a", 0, 0, 0.7528]], "relaxed_in": "r²SCAN+rVV10", "starting_structure": "a calculated one from the Alexandria database"}, "values": {"unscreened_plasma_energy_of_free_electrons_eV": 3.82, "least_unscreened_plasma_energy_over_polarisations_eV": 3.74, "polarisation_of_plasmon_and_onset": "none, as they are those of the mean ε", "lowest_plasmon_eV": 4.98, "interband_onset_eV": null, "width_of_clear_window_above_plasmon_eV": 0.0, "reflectance_percent": {"450 nm": 53, "550 nm": 60, "633 nm": 58, "650 nm": 59}, "permittivity_at_633_nm": {"ε1": -7.2, "ε2": 11}, "interband_ε2": {"0.5 eV": 65, "0.75 eV": 31, "1 eV": 16, "1.25 eV": 17, "1.5 eV": 15, "2 eV": 10, "3 eV": 4.3, "5 eV": 1.3}, "plasmonic_quality_−ε1/ε2_at_633_nm": 0.68, "colour_CIELAB": {"L*": 81, "a*": -2, "b*": 5, "C*": 6}, "sunlight_absorbed_by_an_opaque_piece_percent": 37, "daylight_through_a_10_nm_film_percent": 43, "width_of_hyperbolic_range_eV": 0.0, "absorption_of_a_small_sphere_in_water_um2_per_um3": {"400 to 700 nm": 34, "700 to 1350 nm": 9.2}, "mean_interband_ε2_from_800_to_2500_nm": 25}, "ground_state": {"method": "r²SCAN+rVV10", "program": "dft", "energy_above_hull_meV_per_atom": 7, "magnetic_order": "none"}, "notes_on_the_results": {"notes": ["The free electrons' plasma energy is 3.82 eV (3.9 across c and 3.7 along c). With the transitions between bands, the lowest plasmon lies at 4.98 eV, where the mean ε₁ rises through zero and ε₂, with the free electrons' part, is 1.3. By axis, the lowest plasmons are: 5.36 eV across c and 7.25 eV (a zero at 3.32 eV is too damped) along c.", "Up to 8 eV, the mean ε₂ of the transitions between bands has a local peak of 2.5 at 6.1 eV. It is already over 1 at 0.3 eV, the lowest energy that is looked at, so no onset is given. It is over 1 at the plasmon, so no clear window, in which it would stay under 1, opens there.", "At 633 nm, by axis, ε is −10 + 12i across c and −1.4 + 7.3i along c. Depending on the polarisation, it reflects 67% across c and 41% along c, a contrast of 25 points by the unrounded values.", "Between 0.5 and 5 eV, a small sphere of it in water absorbs with its most prominent peak at 4.03 eV, where its cross-section for each volume is 263 μm² per μm³ and ε is −3.3 + 1.2i for the polarisation that absorbs most. The sphere's plasmon needs ε₁ near −3.5 and a small ε₂.", "From 6.09 eV to 7.24 eV, ε₁ is negative for one polarisation and positive for another, and that is the widest of several such stretches. But to count as hyperbolic it has to be larger in size than ε₂ in both, and no such range is 0.05 eV wide. Within that stretch it comes nearest at 6.75 eV, where ε is 0.39 + 1.5i across c and −0.52 + 2.0i along c."]}, "run_times": {"this_property": ["r²SCAN+rVV10 single point with independent-particle optics (4 atoms, 500 k-points, 49 empty bands, k·p interpolation between the k-points): 13 min on 4 vCPUs (AMD EPYC)."]}}